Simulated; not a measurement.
{"title": "SiHCl(g) → SiHCl*, at two neighbouring rebonded atoms at a step's foot (bare Si and bare Si) on Si(001)-2×1 with rebonded SB steps", "sort": "addition to dangling bonds", "process": "epitaxy on Si from the vapour, or its doping, pretreatment or contamination", "equation": "SiHCl(g) → SiHCl*", "surface": "Si(001)-2×1 with rebonded SB steps: a strip of the top layer, three dimers long, that repeats every eight surface spacings. The steps cross its dimer rows, and the lower terrace's first atoms are bonded to their edges. It is clean. The site is two neighbouring rebonded atoms at a step's foot (Si and Si), which are bare. In the equation, * marks a group on the surface.", "molecules": ["chlorosilylene"], "series": [{"series": "addition to dangling bonds, as the face changes (reaction: SiHCl(g) → SiHCl*; crystal: Si; cover of the other sites: none)", "what_changes": "the face", "here": "(001)-2×1 with rebonded SB steps, at two neighbouring rebonded atoms at a step's foot (bare Si and bare Si)"}, {"series": "addition to dangling bonds, as the reaction changes (crystal: Si; face: (001)-2×1 with rebonded SB steps; cover of the other sites: none; at two neighbouring rebonded atoms at a step's foot (bare Si and bare Si))", "what_changes": "the reaction", "here": "SiHCl(g) → SiHCl*"}, {"series": "addition to dangling bonds, as the cover of the other sites changes (reaction: SiHCl(g) → SiHCl*; crystal: Si; face: (001)-2×1 with rebonded SB steps; at two neighbouring rebonded atoms at a step's foot (bare Si and bare Si))", "what_changes": "the cover of the other sites", "here": "none"}, {"series": "addition to dangling bonds, as the site changes (reaction: SiHCl(g) → SiHCl*; crystal: Si; face: (001)-2×1 with rebonded SB steps; cover of the other sites: none)", "what_changes": "the site", "here": "at two neighbouring rebonded atoms at a step's foot (bare Si and bare Si)"}], "method": {"slab": "The slab has 7 atomic layers, and was built at the bulk's r²SCAN+rVV10 lattice constants. Its lowest two layers are held, as is the underside's ending of H. The top's reconstruction and cover were chosen, and weren't tested against others. For this record DFT relaxed all but the 128 held atoms of the slab's 268 (Si₂₀₄H₆₄), in a periodic cell of 15.37 by 30.75 Å at 90° (4.73 nm²) that is 25 Å high.", "dft": "Plane-wave PAW DFT in our DFT code, with a cutoff of 510 eV (around which the plane waves fade out), the single k-point (0.25, 0.25), Gaussian smearing of 0.02 eV and a dipole correction. Each gas is one molecule in a box, at the same cutoff. Structures were converged on r²SCAN+rVV10's own forces, to 0.03 eV/Å unless a doubt says otherwise, by our optimiser, in which a learned potential only chooses the next point. Each energy is then a single point with a search for lower electronic states, magnetic ones included. The values in HSE06-D3(BJ), rev-vdW-DF2 and RPBE are such single points on r²SCAN+rVV10's structures, and not those methods' own minima or saddles. RPBE has no dispersion term, so can put a state that dispersion binds, as it does a large adsorbed molecule, far too high.", "search": "Paths were searched with the potential PET-MAD (PET-MAD-S 1.6, learned from r²SCAN without spin), with D3(BJ) added. From 1 choice of reacting atoms it relaxed 110 poses with the bonds half made, tried to climb from 6 of them to saddles, and drove the bonds from 10 other starts, and found 12 paths, repeats included. One of the lowest paths was then tried in DFT. A lower path, or another reaction altogether, may exist. Any barrier between the gas and the path's start wasn't searched for in DFT.", "zero_point_terms": "They are harmonic, from the vibrations of 10 atoms at and around the reacting bonds, with all the others held. Each is for r²SCAN+rVV10's own states, and needn't suit a method whose value is between others."}, "known_errors": ["This sort of step missed our check against measurements. Against the measured activation energy of acetylene's sticking on Si(001), with zero-point terms added and the lowest of our mechanisms, r²SCAN+rVV10 was 0.50 eV too low (311% of its size). On the same structures the error was 0.48 eV (302%) in HSE06-D3(BJ), 0.41 eV (255%) in rev-vdW-DF2, 0.01 eV (6%) in RPBE. An apparent activation energy of sticking is only a rough measure of the saddle's energy from the gas.", "In 94 random steps of this kind, a second search with two to four times the tries found a path more than 0.1 eV lower, or one with no barrier, in 6, where barriers averaged 1.0 eV. Six slower ones hadn't ended, and neither search can find a mechanism that wasn't among its routes.", "On our structures, mostly of non-metals, VASP's single points repeated 133 of r²SCAN+rVV10's barriers to 0.008 eV on average (1% of their mean size), and 159 reaction energies to 0.012 eV (1%). A finer k-mesh moved such values by under 0.01 eV on average (under 1%), and by 0.17 eV at most.", "Energies are electronic ones, extrapolated to no smearing, with no zero-point, thermal or entropy terms and no spin–orbit coupling. They hold for this slab and coverage, and the slab's size wasn't varied for this case."], "doubts": ["Some of these results are doubtful; see the notes after them."], "reacting_bonds": {"site_and_mechanism": "the Si atom bridges the two sites", "bonds_to_form": ["Si269–Si23", "Si269–Si24"]}, "outcome": "No barrier was found along this path. DFT followed it downhill to the reacted state. It starts 0.43 eV below the reactants apart, with the gas's nearest atom 3.8 Å from one of the surface's.", "values": [{"quantity": "barrier from the path's start to its end", "definition": "No saddle was found, in r²SCAN+rVV10. The other methods didn't test that.", "eV": {"r²SCAN+rVV10": 0.0}}, {"quantity": "reaction energy", "definition": "The energy of the path's end less that of the reactants apart. It's negative where the step releases energy. The product is the minimum in which this path ends, and may not be the lowest.", "eV": {"r²SCAN+rVV10": -3.65, "HSE06-D3(BJ)": -3.66, "rev-vdW-DF2": -3.17, "RPBE": -2.67}, "agreement": "The slab's 3 methods with dispersion agree on the sign, and span 0.49 eV, or 13% of r²SCAN+rVV10's value. RPBE, without dispersion, has the same sign as r²SCAN+rVV10.", "zero_point_term_to_add_eV": {"r²SCAN+rVV10": 0.12}}], "notes": ["HSE06-D3(BJ)'s values are less sure, since the program warned of the surface before the step and the path's end (dispersion reference change).", "In rev-vdW-DF2 the atoms' moments differ much from r²SCAN+rVV10's in the path's end.", "In RPBE the atoms' moments differ much from r²SCAN+rVV10's in the path's end."], "states": {"about": "All of these are r²SCAN+rVV10's, unless a key names another method. An atom's number is its place in the cell, and a bonded neighbour is any atom within about 1.3 times the sum of the covalent radii, which at a saddle can be a mere contact. Energies count from the surface before the step, with any arriving gas far away. Stiff vibrations are the harmonic ones above 1300 cm⁻¹, of the atoms around the reacting bonds alone. Bader's charges are left out where their basins were doubtful, and on a slab with covalent bonds between like atoms, where their signs can mislead. Löwdin's are on another scale, and are too positive by the electrons that their orbitals miss, as their mean shows. Atoms' moments are Hirshfeld's. A slab's gap and edges are those of the whole thin slab at its k-points, surface states and underside included, so they aren't the material's own. Those points omit Γ, so they can overstate even the slab's gap, and serve only to compare states. Where a molecule has no bound empty level, its LUMO is a state of its box. The dipole is the whole cell's, and is positive where its positive end is on top.", "in_order": [{"state": "the surface before the step", "is": "a minimum", "bonded_neighbours_Å": {"Si23": "Si54 2.35, Si55 2.35, Si27 2.47", "Si24": "Si55 2.41, Si56 2.42, Si28 2.52"}, "loewdin_charges_e": {"Si23": 0.2, "Si24": -0.1, "mean of all atoms": 0.04}, "gap_eV": {"r²SCAN+rVV10": 0.39, "HSE06-D3(BJ)": 0.65}, "band_edges_from_the_vacuum_eV": {"r²SCAN+rVV10": {"highest_filled": -5.05, "lowest_empty": -4.66}, "HSE06-D3(BJ)": {"highest_filled": -5.15, "lowest_empty": -4.49}}, "dipole_e_Å": -0.39}, {"state": "the arriving gas", "is": "a molecule of SiHCl", "stiff_vibrations_per_cm": [2000], "bonded_neighbours_Å": {"Si269": "H271 1.53, Cl270 2.08"}, "loewdin_charges_e": {"Si269": 0.46, "mean of all atoms": 0.06}, "homo_lumo_gap_eV": {"r²SCAN+rVV10": 2.43, "HSE06-D3(BJ)": 3.25}}, {"state": "the path's start", "is": "no minimum, but the point from which DFT's free relaxation began, as the potential's search placed it", "energy_eV": -0.43, "lengths_Å": {"Si269–Si23": 4.29, "Si269–Si24": 3.82}}, {"state": "the path's end", "is": "a minimum", "energy_eV": -3.65, "lengths_Å": {"Si269–Si23": 2.41, "Si269–Si24": 2.42}, "stiff_vibrations_per_cm": [2164], "bonded_neighbours_Å": {"Si23": "Si55 2.39, Si269 2.41, Si54 2.47, Si27 2.49", "Si24": "Si55 2.37, Si269 2.42, Si56 2.46, Si28 2.47", "Si269": "H271 1.49, Cl270 2.08, Si23 2.41, Si24 2.42"}, "loewdin_charges_e": {"Si23": 0.0, "Si24": 0.01, "Si269": 0.55, "mean of all atoms": 0.04}, "moments_muB": {"cell": 0.0, "Si21": -0.38, "Si22": 0.28, "Si1": 0.19, "Si7": 0.12}, "gap_eV": {"r²SCAN+rVV10": 0.35, "HSE06-D3(BJ)": 0.58}, "dipole_e_Å": -0.29}]}, "structures": {"about": "Positions in Å of the reacting groups and the atoms that hold them, with the vacuum along +z. The slab is periodic in its plane, so two bonded atoms may be printed a cell apart. The minima and saddles are r²SCAN+rVV10's.", "the path's start": "Si23 7.68 10.70 13.42; Si24 11.46 10.46 14.05; Si27 7.73 13.16 13.58; Si28 11.49 12.94 13.63; Si54 5.66 9.82 12.57; Si55 9.68 9.80 12.57; Si56 13.32 9.82 12.60; Si269 9.50 11.08 17.28; Cl270 9.50 10.28 19.21; H271 10.35 12.30 17.62", "the path's end": "Si23 7.86 10.60 13.71; Si24 11.29 10.54 13.73; Si27 7.78 13.09 13.56; Si28 11.43 13.00 13.56; Si54 5.77 9.82 12.65; Si55 9.58 9.85 12.24; Si56 13.36 9.79 12.63; Si269 9.55 9.95 15.30; Cl270 9.51 7.88 15.49; H271 9.58 10.48 16.70"}, "notes_on_the_results": {"doubts": ["Each slab's structure was made without spin, and wasn't made again where a single point found a lower state, to keep the steps buckled. ", "The single point of the path's end has a force of 0.27 eV/Å, where the run that made its structure had 0.02. That run had no spin, and the single point has moments."]}, "run_times": ["relaxations with the learned potential PET-MAD and D3(BJ) (268 atoms): 100 s on 8 vCPUs (AMD EPYC).", "r²SCAN+rVV10 relaxation in our DFT code, with the learned potential PET-MAD choosing the steps, 3 runs (268 atoms): 208 to 571 s each on 16 vCPUs (AMD EPYC).", "a run of our DFT code that needed more memory, 7 runs (268 to 271 atoms): 148 to 570 s each on 16 vCPUs (AMD EPYC, AMD EPYC 9755).", "r²SCAN+rVV10 single point in our DFT code, with a search for lower electronic states, 5 runs (268 to 271 atoms): 359 to 1,954 s each on 32 vCPUs (AMD EPYC).", "search for the step's paths with the learned potential PET-MAD and D3(BJ) (271 atoms): 5,618 s on 16 vCPUs (Intel Xeon).", "r²SCAN+rVV10 relaxation of a molecule in our DFT code, with the learned potential PET-MAD choosing the steps (3 atoms): 22 s on 8 vCPUs (Intel Xeon).", "r²SCAN+rVV10 single point of a molecule in our DFT code, with a search for lower electronic states (3 atoms): 26 s on 8 vCPUs (AMD EPYC).", "r²SCAN+rVV10 search for saddles and their ends in our DFT code, with the learned potential PET-MAD choosing the steps (271 atoms): 1,128 s on 16 vCPUs (AMD EPYC).", "rev-vdW-DF2 single point of a molecule in our DFT code, with a search for lower electronic states (3 atoms): 26 s on 8 vCPUs (AMD EPYC).", "RPBE single point of a molecule in our DFT code, with a search for lower electronic states (3 atoms): 14 s on 8 vCPUs (AMD EPYC).", "HSE06-D3(BJ) single point of a molecule in our DFT code, with a search for lower electronic states (3 atoms): 21 s on 8 vCPUs (AMD EPYC).", "rev-vdW-DF2 single point in our DFT code, with a search for lower electronic states, 2 runs (268 to 271 atoms): 178 to 966 s each on 32 vCPUs (AMD EPYC, Intel Xeon).", "RPBE single point in our DFT code, with a search for lower electronic states, 2 runs (268 to 271 atoms): 358 to 1,809 s each on 16 vCPUs (AMD EPYC, AMD EPYC 9755).", "HSE06-D3(BJ) single point in our DFT code, with a search for lower electronic states (268 atoms): 55 s on one H200.", "HSE06-D3(BJ) single point in our DFT code, with a search for lower electronic states (271 atoms): 3,032 s on 32 vCPUs (Intel Xeon).", "r²SCAN+rVV10 force constants by finite differences in our DFT code, 2 runs (268 to 271 atoms): 1,181 to 2,475 s each on 16 vCPUs (AMD EPYC).", "r²SCAN+rVV10 force constants by finite differences in our DFT code (3 atoms): 46 s on 8 vCPUs (AMD EPYC)."]}